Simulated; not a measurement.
{"series": "CH2C(O)CHCO* + O* → CHC(O)CHCO* + OH*, on the clean faces of conductors", "what_changes": "the face", "about": "These values are gathered from the members' own records, and the series may have further members that aren't given here. A pair of members is compared in the methods that have both. The methods disagree on it if two put it in opposite orders, each by more than any stated margin, and it's otherwise too close to tell if one is within that margin. Signs are counted likewise. A percentage is null where the mean size is within the margin. Agreement between methods doesn't show that they're right.", "quantities": [{"quantity": "the reaction's energy, in eV", "methods_and_checks": ["Plane-wave PAW DFT. rev-vdW-DF2 made the structures and vibrations, from starts that learned potentials proposed, and r²SCAN+rVV10, optB88-vdW and RPBE are single points on those structures. optB88-vdW is close kin to rev-vdW-DF2, so their agreement shows little, and RPBE has no dispersion, so it binds large fragments too weakly. A star marks what is adsorbed. Each fragment is alone in its cell on a clean face, where a film that grows is crowded and rough. Energies are electronic, with no zero-point energy unless they say so. Against 9 binding energies of H, O and small molecules on Ru, Rh and Ir, derived from measurements, the mean absolute error was 0.33 eV (29% of the mean size) in rev-vdW-DF2, 0.49 (43%) in r²SCAN+rVV10, 0.33 (29%) in optB88-vdW and 0.29 (25%) in RPBE. In rev-vdW-DF2, all of them were too strong. RPBE's error is mostly that of NH₃ and two alkanes, which it binds too weakly or not at all. In rev-vdW-DF2, 7 differences between them of over 0.2 eV (0.61 on average) were 25% off, and 100% had the right sign. So rev-vdW-DF2 missed our pass mark (0.2 eV and 25%, with differences under 50% off and 85% right in sign). Trends between faces are barely tested. No measured case had a halogen, a precursor or a large ligand, or was on Mo or a compound."], "members": [{"member": "Co(0001)", "rev-vdW-DF2": 0.62, "r²SCAN+rVV10": 0.68, "optB88-vdW": 0.65, "RPBE": 0.67}, {"member": "Rh(100)", "rev-vdW-DF2": 0.35, "r²SCAN+rVV10": 0.41, "optB88-vdW": 0.38, "RPBE": 0.18}, {"member": "Ru(10-11)", "rev-vdW-DF2": 0.73, "r²SCAN+rVV10": 0.71, "optB88-vdW": 0.8, "RPBE": 0.76}], "agreement": {"margin": 0.05, "all methods but RPBE": {"on_each_member's_sign": {"agree": 3, "disagree": 0}, "on_each_pair's_order": {"agree": 2, "disagree": 0, "too_close_to_tell": 1}}, "all methods": {"on_each_member's_sign": {"agree": 3, "disagree": 0}, "on_each_pair's_order": {"agree": 2, "disagree": 0, "too_close_to_tell": 1}}, "r²SCAN+rVV10 against rev-vdW-DF2": {"on_each_member's_sign": {"agree": 3, "disagree": 0}, "on_each_pair's_order": {"agree": 2, "disagree": 0, "too_close_to_tell": 1}, "mean_difference": 0.0333, "mean_absolute_difference_as_percent_of_the_mean_size": 8.2, "mean_absolute_difference_in_changes_between_members_as_percent_of_their_mean_size": 21.1}, "optB88-vdW against rev-vdW-DF2": {"on_each_member's_sign": {"agree": 3, "disagree": 0}, "on_each_pair's_order": {"agree": 3, "disagree": 0}, "mean_difference": 0.0433, "mean_absolute_difference_as_percent_of_the_mean_size": 7.6, "mean_absolute_difference_in_changes_between_members_as_percent_of_their_mean_size": 10.5}, "RPBE against rev-vdW-DF2": {"on_each_member's_sign": {"agree": 3, "disagree": 0}, "on_each_pair's_order": {"agree": 3, "disagree": 0}, "mean_difference": -0.03, "mean_absolute_difference_as_percent_of_the_mean_size": 14.7, "mean_absolute_difference_in_changes_between_members_as_percent_of_their_mean_size": 57.9}}}, {"quantity": "the barrier, as the rise from the reactants to the highest of them, the top and the products, in eV", "methods_and_checks": ["Plane-wave PAW DFT. rev-vdW-DF2 made the structures and vibrations, from starts that learned potentials proposed, and r²SCAN+rVV10, optB88-vdW and RPBE are single points on those structures. optB88-vdW is close kin to rev-vdW-DF2, so their agreement shows little, and RPBE has no dispersion, so it binds large fragments too weakly. A star marks what is adsorbed. Each fragment is alone in its cell on a clean face, where a film that grows is crowded and rough. Energies are electronic, with no zero-point energy unless they say so. Against 15 barriers of small molecules on Ru, Rh, Ir and NiAl, derived from measurements (three are those of functionals that match molecular beams, one of them RPBE), the mean absolute error was 0.41 eV (46% of the mean size) in rev-vdW-DF2, 0.50 (55%) in r²SCAN+rVV10, 0.35 (39%) in optB88-vdW and 0.16 (18%) in RPBE. On average rev-vdW-DF2 put the 7 from the gas 0.56 eV (77%) too low, the 5 splittings on the surface 0.29 eV (31%) too low and the 3 recombinations 0.28 eV (22%) too high. In rev-vdW-DF2, 29 differences between them of over 0.2 eV (0.87 on average) were 58% off, and 86% had the right sign. So rev-vdW-DF2 missed our pass mark (0.2 eV and 25%, with differences under 50% off and 85% right in sign). RPBE met it. Trends between faces are barely tested. No measured case had a halogen, a precursor or a large ligand, or was on Mo or a silicide."], "members": [{"member": "Co(0001)", "rev-vdW-DF2": 1.43, "r²SCAN+rVV10": 1.53, "optB88-vdW": 1.5, "RPBE": 1.49}, {"member": "Rh(100)", "rev-vdW-DF2": 1.29, "r²SCAN+rVV10": 1.4, "optB88-vdW": 1.33, "RPBE": 1.31}, {"member": "Ru(10-11)", "rev-vdW-DF2": 1.71, "r²SCAN+rVV10": 1.81, "optB88-vdW": 1.74, "RPBE": 1.78}], "agreement": {"margin": 0.05, "all methods but RPBE": {"on_each_member's_sign": {"agree": 3, "disagree": 0}, "on_each_pair's_order": {"agree": 3, "disagree": 0}}, "all methods": {"on_each_member's_sign": {"agree": 3, "disagree": 0}, "on_each_pair's_order": {"agree": 3, "disagree": 0}}, "r²SCAN+rVV10 against rev-vdW-DF2": {"on_each_member's_sign": {"agree": 3, "disagree": 0}, "on_each_pair's_order": {"agree": 3, "disagree": 0}, "mean_difference": 0.103, "mean_absolute_difference_as_percent_of_the_mean_size": 7.0, "mean_absolute_difference_in_changes_between_members_as_percent_of_their_mean_size": 2.4}, "optB88-vdW against rev-vdW-DF2": {"on_each_member's_sign": {"agree": 3, "disagree": 0}, "on_each_pair's_order": {"agree": 3, "disagree": 0}, "mean_difference": 0.0467, "mean_absolute_difference_as_percent_of_the_mean_size": 3.2, "mean_absolute_difference_in_changes_between_members_as_percent_of_their_mean_size": 9.5}, "RPBE against rev-vdW-DF2": {"on_each_member's_sign": {"agree": 3, "disagree": 0}, "on_each_pair's_order": {"agree": 3, "disagree": 0}, "mean_difference": 0.05, "mean_absolute_difference_as_percent_of_the_mean_size": 3.4, "mean_absolute_difference_in_changes_between_members_as_percent_of_their_mean_size": 11.9}}}]}